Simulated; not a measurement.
{"series": "The residual resistivity of CuAl2 (θ phase) with Ar on sites of Al", "what_changes": "their number", "about": "These values are gathered from the members' own records, and the series may have further members that aren't given here. A pair of members is compared in the methods that have both. The methods disagree on it if two put it in opposite orders, each by more than any stated margin, and it's otherwise too close to tell if one is within that margin. Signs are counted likewise. A percentage is null where the mean size is within the margin. Agreement between methods doesn't show that they're right.", "quantities": [{"quantity": "the residual resistivity, in µΩ·cm", "methods_and_checks": ["The Kubo–Greenwood formula on plane-wave DFT in VASP, with our own extrapolation from an added scattering rate η to none, in three random supercells of about 200 sites, with their atoms at rest after relaxations by a learned potential and then PBEsol. The cells' scatter leaves a value unsure by several per cent or more, in all the methods alike, so close members' order is unsure. We didn't calculate whether a crystal would hold so much disorder. We compared about 680 of our results with about 3 defects for each 100 sites, in PBEsol, with the dilute limit by another method and program, which they needn't match exactly. In hosts with ample carriers, about 530 defects with no spin gave a median of 0.99 times that limit, with four fifths between 0.78 and 1.22 times, and all between 0.3 and 2.5. Another 70 weak scatterers, whose limit is under 5 µΩ·cm, gave 0.8 to 2.3 times, and 34 that were run with spin 0.2 to 1.9. In semimetals and other hosts with few carriers, 46 gave 0.1 to 3.3 times. That leaves out the cases that we call unresolved and ten whose guests lay in another place, and no larger amount was compared. The functionals share these errors, so their spread is no bound on them. This method narrowly passed its lab check on crystals. r²SCAN (or PBEsol, for three with moments) was off by a factor of 1.32 on average, where our limit for passing is 1.35, against the measured residual resistivities of 21 crystals with 2 to 26% of vacancies or solutes. It gave 0.6 to 1.3 times the measured value, but 3.5 times for one nitride whose perfect crystal is unstable. It put in the right order all ten pairs that differ only in amount, and whose measured values differ by over 20%. None had interstitials or exchanged atoms, and none was of NiAl, TiN, Ru, Mo, Rh or Ir."], "members": [{"member": "2.9 for each 100 of all its sites, which is 4% of its Al sites", "note": "In the relaxation up to 14 of a cell's atoms on sites moved by over 0.6 Å, so many of its defects may have changed their form, and the name says only how they began.", "r²SCAN": 29.9, "PBEsol": 27.8, "LDA": 27.3}, {"member": "6.2 for each 100 of all its sites, which is 9% of its Al sites", "note": "In the relaxation up to 20% of a cell's atoms on sites moved by over 0.6 Å, so the lattice has partly rebuilt itself, and the name says only how it began. A cell changed its shape by 3%, which a film's surroundings might not allow. A relaxation stopped early, with forces of up to 0.09 eV/Å and pressures of up to 0.1 GPa.", "r²SCAN": 65.2, "PBEsol": 60.7, "LDA": 59.8}], "agreement": {"margin": 2.0, "all methods": {"on_each_member's_sign": {"agree": 2, "disagree": 0}, "on_each_pair's_order": {"agree": 1, "disagree": 0}}, "PBEsol against r²SCAN": {"on_each_member's_sign": {"agree": 2, "disagree": 0}, "on_each_pair's_order": {"agree": 1, "disagree": 0}, "mean_difference": -3.3, "mean_absolute_difference_as_percent_of_the_mean_size": 6.9, "mean_absolute_difference_in_changes_between_members_as_percent_of_their_mean_size": 6.8}, "LDA against r²SCAN": {"on_each_member's_sign": {"agree": 2, "disagree": 0}, "on_each_pair's_order": {"agree": 1, "disagree": 0}, "mean_difference": -4.0, "mean_absolute_difference_as_percent_of_the_mean_size": 8.4, "mean_absolute_difference_in_changes_between_members_as_percent_of_their_mean_size": 7.9}}}]}